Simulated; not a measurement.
{"formula": "CuP2S6", "space_group": "C2/c", "property": "magnetic moments under pressure", "method": {"name": "r²SCAN, from cells of slightly less and more volume with the shape and atoms relaxed, at 0 K", "program": "dft", "known_error": "In our tests of r²SCAN on three strongly magnetic metals, the net moment's fall with pressure was within 12% of the measured one in two of them, but three times too small in YFe₂, and in 29 crystals whose d ln m/d ln V was 1 or more, another meta-GGA found no magnetic order in half, and typically differed by a factor of two in the rest."}, "caution": "The crystal's structure or ground state is in some doubt; see the notes after the results.", "values": {"log_moment_slope_with_log_volume": 6.61, "hydrostatic_bulk_modulus_GPa": 30.0}, "structure": {"cell": {"a": 12.153, "b": 12.452, "c": 5.643, "beta": 116.14}, "sites": [["Cu", "4e", 0, 0.21, 0.25], ["P", "8f", 0.2196, 0.4154, 0.298], ["S", "8f", 0.1002, 0.0934, 0.5946], ["S", "8f", 0.13, 0.2845, 0.1049], ["S", "8f", 0.154, 0.4372, 0.5874]], "relaxed_in": "r²SCAN", "starting_structure": "a calculated one from the Alexandria database"}, "ground_state": {"method": "r²SCAN", "program": "dft", "energy_above_hull_meV_per_atom": 89, "magnetic_order": "antiferromagnetic", "kind_of_order_is_decided_in_this_method": false}, "notes_on_the_results": {"notes": ["With 2% less and more volume (steps of 0.02 in ln V), and the shape and atoms relaxed, in the same magnetic order, the pressure changes by +0.63 and −0.57 GPa, which is a bulk modulus of 30.0 GPa. Each 1% of volume changes a by 0.32%, b by 0.31% and c by 0.37%, and the angles too.", "The integral of the spin density's size, which is 0.06 μB per atom, changes by −15.05% when squeezed and by +11.38% when stretched, so d ln m/d ln V is 6.61.", "The remaining notes are on the crystal's structure and ground state.", "The magnetic order is undecided, since the lowest states are too close to rank with confidence. DFT often gives a metal weak moments that the real one lacks, so this one's may not be real."]}, "run_times": {"this_property": ["r²SCAN relaxation in a fixed cell, 9 runs (36 atoms, 126 k-points, spin-polarised): from 63 s (2 steps) to 5.2 min (7 steps) on 16 vCPUs, summing to 27 min."]}}